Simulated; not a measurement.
{"formula": "AgTeO3", "space_group": "P2_1/c", "property": "effective masses", "method": {"name": "r²SCAN without spin–orbit coupling or phonons, as the bare bands' conductivity masses, averaged over each edge's carriers at 300 K", "program": "The DFT code and BoltzTraP2 26.3.1", "known_error": "We have no test on bands as narrow as its holes', whose masses depend strongly on the functional, and whose real carriers often hop as small polarons, while in our tests the electrons' masses of 12 semiconductors were 8% off HSE06's."}, "notes": ["A carrier's mass is the harmonic mean over directions.", "The distance to the next band is the least at one k-point, among the states within 0.1 eV of the edge.", "Spin–orbit coupling on its heavy atoms can change the masses markedly.", "Coordinates of k are in the reciprocal axes of the conventional cell.", "The remaining notes are on the crystal's structure and ground state.", "r²SCAN puts Cu's and Ag's filled d levels too high, so such a compound's gap is typically 0.8 to 1.5 eV too narrow, and can close."], "structure": {"cell": {"a": 6.517, "b": 6.958, "c": 13.313, "beta": 90.75}, "sites": [["Ag", "4e", 0.0155, 0.1737, 0.4282], ["Ag", "4e", 0.032, 0.5516, 0.3104], ["Te", "4e", 0.365, 0.1573, 0.6432], ["Te", "4e", 0.494, 0.636, 0.5898], ["O", "4e", 0.0806, 0.1458, 0.6408], ["O", "4e", 0.3092, 0.1529, 0.8037], ["O", "4e", 0.3084, 0.6728, 0.1311], ["O", "4e", 0.3336, 0.0543, 0.1614], ["O", "4e", 0.3387, 0.1846, 0.4854], ["O", "4e", 0.3399, 0.5813, 0.4647]], "relaxed_in": "r²SCAN", "starting_structure": "a calculated one from the Materials Project"}, "values": {"electron_mass_mₑ": 1.0, "electron_masses_by_direction_mₑ": {"at 8° from a": 0.7, "along b": 1.2, "at 8° from the normal to the ab plane": 1.6}, "electron_density_of_states_mass_mₑ": 1.1, "effective_density_of_conduction_states_at_300_K_per_cm3": 2.8e+19, "conduction_bottom_at": "Γ", "distance_to_the_next_conduction_band_eV": 0.11, "hole_mass_mₑ": 6.2, "hole_masses_by_direction_mₑ": {"at 4° from [101]": 5.5, "along b": 6.3, "at 21° from a": 7.1}, "hole_density_of_states_mass_mₑ": 11, "effective_density_of_valence_states_at_300_K_per_cm3": 9.3e+20, "valence_top_at": "zone-boundary point k = (0, 0.5, 0)", "distance_to_the_next_valence_band_eV": 0.0}, "ground_state": {"method": "r²SCAN", "program": "dft", "energy_above_hull_meV_per_atom": 0, "magnetic_order": "none"}, "notes_on_the_results": {"notes": ["Two bands meet at the valence top, to within 5 meV."]}, "run_times": {"this_property": ["r²SCAN single point with band energies, 6 runs (40 atoms, 18 k-points): from 21 s (bands at 33 k-points) to 2.6 min (bands at 320 k-points) on 16 vCPUs (AMD EPYC), summing to 9.2 min.", "r²SCAN single point with band energies (40 atoms, 18 k-points, bands at 1 k-point): 20 s on 4 vCPUs (AMD EPYC).", "BoltzTraP2, band interpolation and Boltzmann transport (40 atoms, 10 bands, 534 irreducible k-points): 12 s on 4 vCPUs (AMD EPYC).", "Together these used 2.5 vCPU-hours."]}}